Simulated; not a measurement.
{"material": "HfO2 with Al on 6.25% of the cation sites, Gd on 6.25% of the cation sites and compensating vacancies on 3.12% of the O sites, stress-free", "wanted": "its permittivity, stiffness and piezoelectric constants", "series": ["HfO2 with 2 X on cation sites, 2 Gd on cation sites and 2 anion vacancies, in a cell of 32 formula units, stress-free: the element X changes", "HfO2 with 2 Al on cation sites, 2 X on cation sites and 2 anion vacancies, in a cell of 32 formula units, stress-free: the element X changes", "Fluorite oxides with 2 Al on cation sites, 2 Gd on cation sites and 2 anion vacancies, in a cell of 32 formula units, stress-free: the host changes", "HfO2 with n Al on cation sites, n Gd on cation sites and n anion vacancies, in a cell of 32 formula units, stress-free: the number n changes"], "method": "Plane-wave PAW DFT in our DFT code, at 0 K, in a neutral periodic cell of 32 formula units, Hf28Al2Gd2O62, with a smooth cutoff centred at 570 eV (510 in HSE06). Structures were searched with the learned potential PET-MAD, and relaxed on the forces of r²SCAN+rVV10. The cations are in one fixed quasi-random arrangement. Vacancies and guest anions are on the lowest sites that a search of each stress-free phase found. The search for the tetragonal phase leans against forms in which Hf and Zr lose their eighth bond, so such a form can lie lower. The cell's edges are relaxed and its angles held, but for the monoclinic one. The 4f shell of Gd is held in the core. Values in r²SCAN, PBEsol, LDA and HSE06 are each relaxed again in that functional, on its own lattice. Gaps are between the last filled and the first empty level on four k-points that include Γ, after a search for lower electronic states. Optical permittivities and Born charges are by perturbation theory, on k-points that our DFT code refines. The ions' harmonic response, the stiffness and the Berry phases are by finite differences on the k-point (¼, ¼, ¼), and in HSE06 on those four points.", "definitions": "Permittivities are relative and at fixed strain, stiffnesses are at fixed field, and piezoelectric constants are the proper ones. All are those of one domain, with no part from moving walls, hopping defects or a change of phase. Axes 1, 2 and 3 are x, y and z, which lie along or near each cell's a, b and c. In the polar phase a is the long axis, and c points along the polarisation as counted from the fluorite structure. The tetragonal phase has a cell like the fluorite's, and its fourfold axis is that of its largest shift, which is usually a. d33f is along c, with the plane across it clamped. A mean is a third of the trace. The effective polar frequency is that at which one vibration with all the Born charges' strength would give the ions' part of the permittivity. The shifts are means along axis 3, for a field or a strain along it, and linearity is tested only there. Coordinations are Hoppe's effective ones.", "known_errors": ["Mean errors of r²SCAN+rVV10 against measurements at room temperature, with marks that were set beforehand: monoclinic and polar fluorites' static permittivity, 17% on 4 values (mark 25%); bulk yttria-stabilised zirconia's static permittivity, 21% on 4 values (mark 20%) and 44% on 1 change with doping, which misses; doped tetragonal and cubic films' static permittivity, 41% on 6 values (mark 25%), which misses; yttria-stabilised zirconia's optical permittivity, 9% on 1 value (mark 10%).", "For HfO2 and its alloys alone, the sizes were off by these amounts: static permittivity −31 to +145% (8 values).", "For ZrO2 and its alloys alone, the sizes were off by these amounts: static permittivity −11 to +27% (6 values); optical permittivity +9% (1 value).", "Laboratories differ by up to about half on these permittivities. Stiffnesses, piezoelectric constants, strained films and uncompensated vacancies weren't checked against measurements.", "Against denser k-meshes, in one or two doped cells, the semilocal permittivities, stiffnesses and e33 moved by 0.2% at most, and the shears' e by under 2%, but the one k-point splits tetragonal HfO2's two equal principal values by up to 6%.", "In 16 polar cells VASP, along our DFT code's patterns of shifts, differed on average by 2.9% in the ions' part of ε33, 3.7% in e33 and 0.6% in C33.", "In 3 doped hafnias, the standard deviation between two or three quasi-random arrangements was 0 to 2% in the monoclinic phase's mean static permittivity, 1 to 5% in the polar one's, 18 to 39% in the tetragonal one's and 7 to 43% in e33.", "In 5 doped zirconias, the standard deviation between two or three quasi-random arrangements was 0 to 1% in the monoclinic phase's mean static permittivity, 1 to 10% in the polar one's, 2 to 7% in the tetragonal one's and 3 to 32% in e33."], "doubts": ["Some of these results are doubtful; see the notes after them."], "phases": {"polar orthorhombic (Pca2₁)": {"mean_static_permittivity": {"r²SCAN+rVV10": 28.2, "r²SCAN": 27.4, "PBEsol": 29.4, "HSE06": 26.3}, "static_permittivity_11_22_33": {"r²SCAN+rVV10": [19.3, 29.6, 35.6], "r²SCAN": [19.5, 30.1, 32.6], "PBEsol": [20.5, 30.6, 37.0], "HSE06": [18.9, 28.2, 31.9]}, "mean_optical_permittivity": {"r²SCAN+rVV10": 4.59, "r²SCAN": 4.55, "PBEsol": 4.97, "HSE06": 4.28}, "e33_C_per_m2": {"r²SCAN+rVV10": -0.39, "PBEsol": -0.71}, "e31_C_per_m2": {"r²SCAN+rVV10": 0.68, "PBEsol": -0.04}, "e32_C_per_m2": {"r²SCAN+rVV10": -0.5, "PBEsol": -0.77}, "e15_C_per_m2": {"r²SCAN+rVV10": 0.24, "PBEsol": 0.24}, "e24_C_per_m2": {"r²SCAN+rVV10": 1.56, "PBEsol": 1.38}, "d33_pm_per_V": {"r²SCAN+rVV10": -0.6, "PBEsol": 4.8}, "d31_pm_per_V": {"r²SCAN+rVV10": 3.5, "PBEsol": -40.9}, "d32_pm_per_V": {"r²SCAN+rVV10": -4.3, "PBEsol": -29.8}, "d15_pm_per_V": {"r²SCAN+rVV10": 17.9, "PBEsol": 133.4}, "d24_pm_per_V": {"r²SCAN+rVV10": 32.7, "PBEsol": 61.6}, "d33f_pm_per_V": {"r²SCAN+rVV10": -1.76, "PBEsol": -9.37}, "C11_C22_C33_GPa": {"r²SCAN+rVV10": [277, 409, 400], "PBEsol": [279, 388, 379]}, "C23_C13_C12_GPa": {"r²SCAN+rVV10": [131, 84, 115], "PBEsol": [125, 85, 112]}, "C44_C55_C66_GPa": {"r²SCAN+rVV10": [57, 16, 70], "PBEsol": [58, 5, 69]}, "Hill_bulk_and_shear_moduli_GPa": {"r²SCAN+rVV10": [182, 60], "PBEsol": [147, 41]}, "gap_eV": {"r²SCAN+rVV10": 4.65, "r²SCAN": 4.69, "PBEsol": 4.12, "HSE06": 5.8}, "lattice_constants_A": {"r²SCAN+rVV10": [5.196, 5.057, 5.057], "r²SCAN": [5.222, 5.067, 5.07], "PBEsol": [5.194, 5.055, 5.055], "HSE06": [5.224, 5.069, 5.073]}, "no_value": {"r²SCAN": "It's unstable against some strain, so nothing that rests on its stiffness is given.", "LDA": "It relaxed to a structure nearer to the tetragonal phase. It ended 0.37 Å rms from the pure tetragonal phase, with 6 atoms over 0.7 Å from its sites, and 50% of the way to the polar phase.", "HSE06": "It's unstable against some strain, so nothing that rests on its stiffness is given."}, "what_explains_them_in_r²SCAN+rVV10": {"volume_per_cation_site_A3": 33.22, "density_g_per_cm3": 9.933, "by_element": {"Al": {"coordination": 4.6, "bond_A": 1.864, "bader_charge_e": 2.59, "mean_born_charge_e": 3.31, "shift_against_O_pm_per_MV_per_cm": 0.59, "shift_against_O_pm_per_percent_of_strain": 0.19}, "Hf": {"coordination": 6.5, "bond_A": 2.123, "bader_charge_e": 2.72, "mean_born_charge_e": 5.14, "shift_against_O_pm_per_MV_per_cm": 1.49, "shift_against_O_pm_per_percent_of_strain": -0.4}, "Gd": {"coordination": 7.0, "bond_A": 2.334, "bader_charge_e": 2.22, "mean_born_charge_e": 4.0, "shift_against_O_pm_per_MV_per_cm": 2.19, "shift_against_O_pm_per_percent_of_strain": -0.43}, "O": {"coordination": 3.2, "bond_A": 2.111, "bader_charge_e": -1.39, "mean_born_charge_e": -2.56}}, "largest_shear_stress_that_the_held_shape_leaves_GPa": 1.4, "anions'_mean_polar_shift_A": 0.149, "vacancies'_and_guest_anions'_sites": [{"what": "anion vacancy", "bonded_sites": ["Al", "Hf", "Hf"], "nearest_dopant_A": 2.1, "nearest_vacancy_A": 5.7}, {"what": "anion vacancy", "bonded_sites": ["Hf", "Hf", "Hf"], "nearest_dopant_A": 3.4, "nearest_vacancy_A": 5.7}], "effective_polar_frequency_per_cm": 252, "ions'_part_of_the_permittivity_33": {"linear": 31.0, "between fields of ±1 MV/cm": 33.2}, "with_the_ions_clamped": {"e33_C_per_m2": 0.34, "C33_GPa": 466}, "ions'_part_of_e33_C_per_m2": {"linear": -0.74, "between strains of ±0.5%": -0.74}}}, "tetragonal (P4₂/nmc)": {"mean_static_permittivity": {"r²SCAN+rVV10": 25.8, "PBEsol": 27.4, "LDA": 27.2, "HSE06": 25.4}, "static_permittivity's_principal_values": {"r²SCAN+rVV10": [22.4, 23.8, 31.1], "PBEsol": [23.8, 25.5, 33.0], "LDA": [23.3, 25.0, 33.3], "HSE06": [21.9, 24.0, 30.1]}, "mean_optical_permittivity": {"r²SCAN+rVV10": 4.57, "PBEsol": 4.96, "LDA": 4.98, "HSE06": 4.28}, "Hill_bulk_and_shear_moduli_GPa": {"r²SCAN+rVV10": [218, 79]}, "gap_eV": {"r²SCAN+rVV10": 4.75, "PBEsol": 4.22, "LDA": 4.22, "HSE06": 5.93}, "lattice_constants_A": {"r²SCAN+rVV10": [5.141, 5.083, 5.08], "PBEsol": [5.136, 5.081, 5.079], "LDA": [5.089, 5.038, 5.034], "HSE06": [5.155, 5.097, 5.094]}, "share_of_Hf_and_Zr_with_eight_bonds_of_those_that_vacancies_allow": {"r²SCAN+rVV10": 0.33, "PBEsol": 0.33, "LDA": 0.38, "HSE06": 0.33}, "no_value": {"r²SCAN": "It distorted past our own limits for counting it as that phase. It ended 0.42 Å rms from the pure tetragonal phase, with 6 atoms over 0.7 Å from its sites, and 25% of the way to the antipolar phase."}, "what_explains_them_in_r²SCAN+rVV10": {"volume_per_cation_site_A3": 33.19, "density_g_per_cm3": 9.942, "by_element": {"Al": {"coordination": 4.3, "bond_A": 1.833, "bader_charge_e": 2.58, "mean_born_charge_e": 3.13, "shift_against_O_pm_per_MV_per_cm": 0.69}, "Hf": {"coordination": 6.6, "bond_A": 2.129, "bader_charge_e": 2.73, "mean_born_charge_e": 5.15, "shift_against_O_pm_per_MV_per_cm": 0.86}, "Gd": {"coordination": 6.9, "bond_A": 2.347, "bader_charge_e": 2.22, "mean_born_charge_e": 4.02, "shift_against_O_pm_per_MV_per_cm": 0.95}, "O": {"coordination": 3.3, "bond_A": 2.113, "bader_charge_e": -1.39, "mean_born_charge_e": -2.56}}, "largest_shear_stress_that_the_held_shape_leaves_GPa": 2.3, "anions'_mean_tetragonal_shift_along_a_b_c_A": [0.18, 0.13, 0.1], "vacancies'_and_guest_anions'_sites": [{"what": "anion vacancy", "bonded_sites": ["Hf", "Hf", "Hf", "Hf"], "nearest_dopant_A": 4.0, "nearest_vacancy_A": 5.3}, {"what": "anion vacancy", "bonded_sites": ["Al", "Hf", "Hf", "Hf"], "nearest_dopant_A": 2.1, "nearest_vacancy_A": 5.3}], "effective_polar_frequency_per_cm": 265, "ions'_part_of_the_permittivity_33": {"linear": 20.9, "between fields of ±1 MV/cm": 21.0}}}, "monoclinic (P2₁/c)": {"mean_static_permittivity": {"r²SCAN+rVV10": 18.0, "r²SCAN": 18.4, "PBEsol": 18.4, "LDA": 17.5, "HSE06": 17.2}, "static_permittivity's_principal_values": {"r²SCAN+rVV10": [15.8, 17.9, 20.4], "r²SCAN": [16.1, 18.7, 20.2], "PBEsol": [16.4, 18.6, 20.2], "LDA": [15.6, 17.5, 19.3], "HSE06": [15.4, 17.2, 19.1]}, "mean_optical_permittivity": {"r²SCAN+rVV10": 4.41, "r²SCAN": 4.39, "PBEsol": 4.77, "LDA": 4.79, "HSE06": 4.12}, "Hill_bulk_and_shear_moduli_GPa": {"r²SCAN+rVV10": [182, 79]}, "gap_eV": {"r²SCAN+rVV10": 4.27, "r²SCAN": 4.33, "PBEsol": 3.78, "LDA": 3.71, "HSE06": 5.46}, "lattice_constants_A": {"r²SCAN+rVV10": [5.329, 5.143, 5.103], "r²SCAN": [5.344, 5.158, 5.121], "PBEsol": [5.32, 5.14, 5.124], "LDA": [5.271, 5.094, 5.084], "HSE06": [5.342, 5.167, 5.126]}, "what_explains_them_in_r²SCAN+rVV10": {"angles_deg": [90.0, 90.0, 99.3], "volume_per_cation_site_A3": 34.5, "density_g_per_cm3": 9.563, "by_element": {"Al": {"coordination": 5.1, "bond_A": 1.915, "bader_charge_e": 2.59, "mean_born_charge_e": 3.38, "shift_against_O_pm_per_MV_per_cm": 0.72}, "Hf": {"coordination": 6.4, "bond_A": 2.111, "bader_charge_e": 2.71, "mean_born_charge_e": 5.05, "shift_against_O_pm_per_MV_per_cm": 0.54}, "Gd": {"coordination": 6.5, "bond_A": 2.311, "bader_charge_e": 2.21, "mean_born_charge_e": 3.97, "shift_against_O_pm_per_MV_per_cm": 0.52}, "O": {"coordination": 3.2, "bond_A": 2.104, "bader_charge_e": -1.38, "mean_born_charge_e": -2.52}}, "largest_shear_stress_that_the_held_shape_leaves_GPa": 0.6, "vacancies'_and_guest_anions'_sites": [{"what": "anion vacancy", "bonded_sites": ["Al", "Hf", "Hf"], "nearest_dopant_A": 2.1, "nearest_vacancy_A": 4.7}, {"what": "anion vacancy", "bonded_sites": ["Hf", "Hf", "Hf"], "nearest_dopant_A": 3.6, "nearest_vacancy_A": 4.7}], "effective_polar_frequency_per_cm": 326, "ions'_part_of_the_permittivity_33": {"linear": 13.3, "between fields of ±1 MV/cm": 13.3}}}}, "changes": {"from": "HfO2, stress-free", "the polar phase's mean static permittivity": {"r²SCAN+rVV10": 7.3, "r²SCAN": 5.8, "PBEsol": 7.1, "HSE06": 5.5, "methods_agree_on_the_sign": "yes"}, "the polar phase's e33, in C/m²": {"r²SCAN+rVV10": 1.01, "PBEsol": 0.63, "methods_agree_on_the_sign": "yes"}, "the polar phase's d33 with its plane clamped, in pm/V": {"r²SCAN+rVV10": 1.66, "PBEsol": -5.95, "methods_agree_on_the_sign": "no"}, "the tetragonal phase's mean static permittivity": {"r²SCAN+rVV10": -53.8, "PBEsol": -58.0, "LDA": -29.0, "HSE06": -55.9, "methods_agree_on_the_sign": "yes"}, "the monoclinic phase's mean static permittivity": {"r²SCAN+rVV10": 0.7, "r²SCAN": 0.8, "PBEsol": 0.2, "LDA": 0.0, "HSE06": 0.2, "methods_agree_on_the_sign": "too close to tell"}}, "r²SCAN+rVV10_structure_of_the_polar_phase": {"cell_A": [[10.392, 0.0, 0.0], [0.0, 10.114, 0.0], [0.0, 0.0, 10.113]], "fractional_positions": {"Al": "0.9987 0.0002 0.9924; 0.4549 0.5190 0.5027", "Hf": "0.9809 0.9863 0.5113; 0.0134 0.7605 0.7648; 0.0164 0.7700 0.2412; 0.9806 0.4921 0.9953; 0.9984 0.5039 0.4867; 0.0143 0.2549 0.7510; 0.0169 0.2575 0.2475; 0.7674 0.9903 0.7675; 0.7530 0.9867 0.2601; 0.7357 0.7396 0.9832; 0.7280 0.7518 0.4996; 0.7658 0.4919 0.2567; 0.7308 0.2732 0.9907; 0.7692 0.2473 0.4866; 0.5127 0.0033 0.0079; 0.4879 0.9830 0.4911; 0.5064 0.7560 0.7492; 0.5149 0.7438 0.2396; 0.4770 0.4897 0.0064; 0.4975 0.2557 0.7540; 0.2682 0.9985 0.7629; 0.2695 0.9939 0.2494; 0.2412 0.7556 0.9971; 0.2273 0.7665 0.5060; 0.2671 0.4951 0.7471; 0.2648 0.4951 0.2619; 0.2346 0.2539 0.0076; 0.2436 0.2407 0.4908", "Gd": "0.7482 0.4825 0.7210; 0.5148 0.2619 0.2712", "O": "0.8673 0.8591 0.8860; 0.8799 0.8518 0.6322; 0.8603 0.8571 0.3773; 0.9130 0.9254 0.1342; 0.9215 0.6009 0.8316; 0.8243 0.5900 0.5421; 0.9379 0.5957 0.3084; 0.8173 0.5868 0.0757; 0.8623 0.3539 0.8660; 0.9116 0.3610 0.6089; 0.8820 0.3638 0.3640; 0.8800 0.3389 0.1159; 0.9171 0.1022 0.8684; 0.8410 0.1000 0.6131; 0.8982 0.1143 0.3492; 0.6097 0.8867 0.8754; 0.6324 0.9053 0.6235; 0.6066 0.8779 0.3673; 0.6623 0.8716 0.1228; 0.6710 0.6637 0.8141; 0.5680 0.6449 0.5756; 0.6830 0.6574 0.3194; 0.5695 0.6519 0.0682; 0.6027 0.3852 0.8803; 0.6533 0.2835 0.6390; 0.6435 0.3902 0.3931; 0.6314 0.3963 0.1239; 0.6567 0.1342 0.8600; 0.6462 0.1128 0.4013; 0.6469 0.1248 0.1236; 0.3648 0.8619 0.8752; 0.3792 0.8717 0.6240; 0.3647 0.8588 0.3755; 0.4105 0.8776 0.1269; 0.4209 0.6041 0.8434; 0.3190 0.6094 0.5799; 0.4331 0.5929 0.3366; 0.3247 0.6096 0.0990; 0.3550 0.3604 0.8789; 0.4325 0.4090 0.6456; 0.3647 0.3783 0.4039; 0.3746 0.3688 0.1325; 0.4163 0.1040 0.8663; 0.3725 0.1345 0.6232; 0.3900 0.1107 0.3775; 0.3507 0.1171 0.1085; 0.1127 0.9037 0.8918; 0.1327 0.8973 0.6367; 0.1092 0.8977 0.3807; 0.1633 0.8721 0.1388; 0.1788 0.6610 0.8267; 0.0688 0.6599 0.5869; 0.1730 0.6565 0.3385; 0.0635 0.6625 0.0673; 0.1090 0.3953 0.8701; 0.1626 0.3784 0.6225; 0.1228 0.3855 0.3726; 0.1297 0.3919 0.1240; 0.1746 0.1579 0.8343; 0.0882 0.1420 0.5831; 0.1638 0.1485 0.3279; 0.0771 0.1379 0.0813"}}, "notes_on_the_results": {"doubts": ["In every method the polar cell lies 41 to 43% of the way from the pure phase to the tetragonal phase, so its piezoelectric constants can be far from an undistorted one's.", "In r²SCAN and HSE06 the polar cell would deform if it were wholly free, so its permittivity is only that of a held cell.", "The polar phase's softest strain has a modulus of 14 GPa in r²SCAN+rVV10 and 2 GPa in PBEsol, so the constants d that involve it are uncertain.", "The methods disagree widely on the polar phase's e33, in C/m²: from -0.71 to -0.39.", "In every method the tetragonal cell has distorted with the cell's own period, and only 33 to 38% of the Hf and Zr that could have eight bonds keep them. That can halve its permittivity."]}, "run_times": ["one phase's search with PET-MAD, and its r²SCAN+rVV10 relaxations in our DFT code, 6 runs (94 atoms): 821 to 3,072 s each on 8 vCPUs (Intel Xeon).", "r²SCAN+rVV10 relaxations and responses to fields and strains, for 3 phases, in our DFT code (94 atoms): 7,302 s on 16 vCPUs (Intel Xeon).", "the phases relaxed again in r²SCAN, in our DFT code, with steps from PET-MAD (94 atoms): 201 s on 8 vCPUs (Intel Xeon).", "r²SCAN relaxations and responses to fields and strains, for 3 phases, in our DFT code (94 atoms): 3,468 s on 16 vCPUs (Intel Xeon 6975P-C).", "the phases relaxed again in PBEsol, in our DFT code, with steps from PET-MAD (94 atoms): 243 s on 8 vCPUs (Intel Xeon).", "PBEsol relaxations and responses to fields and strains, for 3 phases, in our DFT code (94 atoms): 1,243 s on 16 vCPUs (AMD EPYC).", "the phases relaxed again in LDA, in our DFT code, with steps from PET-MAD (94 atoms): 561 s on 8 vCPUs (Intel Xeon).", "LDA relaxations and responses to fields and strains, for 2 phases, in our DFT code (94 atoms): 818 s on 16 vCPUs (Intel Xeon).", "HSE06 relaxations and responses to fields and strains, for 3 phases, in our DFT code (94 atoms): 571 s on one H100."]}